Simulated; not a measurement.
{"formula": "Cs2PdF5", "space_group": "P4/mmm", "property": "magnetic ground state among collinear orders", "method": {"name": "r²SCAN", "program": "dft", "known_error": "On insulators without a U in our tests, it told rightly whether a magnet has a net moment or is an antiferromagnet in 124 of 135, missed measured ordered moments by 0.4 μB on average, and gave an order to 9 of 22 that really have none. Its competing phases and elements may have used any of our builds. Put on one zero, their energies agreed within 0.13 meV per atom in nine of ten, but about one magnetic run in fifty ended in another state."}, "notes": ["The moments are spins alone, and a site's is that within a sphere whose radius is about 0.4 of its atom's shortest bond."], "caution": "Some of these results are doubtful; see the notes after them.", "structure": {"cell": {"a": 6.396, "c": 4.312}, "sites": [["Cs", "2e", 0, 0.5, 0.5], ["Pd", "1a", 0, 0, 0], ["F", "1b", 0, 0, 0.5], ["F", "4j", 0.217, 0.217, 0]], "relaxed_in": "r²SCAN", "starting_structure": "a calculated one from the Alexandria database"}, "values": {"magnetic_order": "antiferromagnetic", "kind_of_order_is_decided_in_this_method": true, "net_moment_μB_per_formula_unit": 0.0, "site_moments_μB": {"Pd": [0.43, -0.43]}, "list_of_orders": [{"order": "the ground state's order (spins opposed in all of the Pd–Pd pairs at 4.29 Å and all at 6.41 Å)", "energy_meV_per_magnetic_atom": -78}, {"order": "spins opposed in all of the Pd–Pd pairs at 4.29 Å and half at 6.41 Å", "energy_meV_per_magnetic_atom": -78}, {"order": "spins opposed in all of the Pd–Pd pairs at 4.29 Å and none at 6.41 Å", "energy_meV_per_magnetic_atom": -78}, {"order": "spins opposed in none of the Pd–Pd pairs at 4.29 Å and all at 6.41 Å (0.2 μB on Pd)", "energy_meV_per_magnetic_atom": -26}, {"order": "no moments", "energy_meV_per_magnetic_atom": 0}]}, "ground_state": {"method": "r²SCAN", "program": "dft", "energy_above_hull_meV_per_atom": 0}, "notes_on_the_results": {"notes": ["By their coarse meshes of k-points, the list's energies can be several meV off.", "Spins are opposed in all of the Pd–Pd pairs at 4.31 Å. The spins form alternating (111) layers, 3.1 Å apart. The pairs that F bridges at over 140° are Pd–F–Pd at 4.31 Å (180°), all opposed.", "This is the lowest state found from nine collinear starts. The list's distances and energies, per Pd, are from rougher runs with fewer k-points, on the structure relaxed from parallel spins. With the two compared states relaxed and with the full k-points, this state lies 50 meV per Pd below the state without moments. The list leaves out further states, from −26 up. In the list, the states at −26 and 0 are metals.", "Without a U, the gap in r²SCAN of a compound with moments on an open d shell can be several times too narrow."]}}